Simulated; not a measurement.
{"formula": "Cu2ScGaO4", "space_group": "P-3m1", "property": "point defect", "of": {"defect": "Er on Cu's site"}, "method": {"name": "HSE06 supercell at one k-point, with the atoms held where r²SCAN left them after a search in PBEsol, and corrected for its size, with the 4f electrons of Er held in the core, as many as Er³⁺ has", "program": "VASP 6.6.1, with our DFT code for the band gap and the permittivities, and pydefect 0.10.1 for the correction", "known_error": "This sort of defect wasn't checked systematically, but donors' levels deeper than 0.1 eV were 0.3 eV from measured ones on average, and anion vacancies' 0.5 eV; any level at which the 4f shell of Er gains or loses an electron is missing, and so is any charge that needs one."}, "notes": ["Charges from +2 to 0 were calculated, in a supercell of 96 atoms whose images lie 10.7 Å apart. There, at one mean-value k-point, away from Γ, VASP relaxed nine defect structures with PBEsol, and then, with r²SCAN, the best at each charge that the defect held. A relaxation stops, often at its first step in the second functional, once it is predicted to gain under 4 meV more in the first or 8 meV in the second, and that gain is counted. One that runs out of steps may have up to 50 meV left. The size correction (after Kumagai and Oba) uses a static permittivity of 7.4 to 13.1 by axis.", "Only the nearest neighbours are listed, so longer bonds may be left out.", "The remaining notes are on the crystal's structure and ground state.", "r²SCAN binds monovalent Cu in oxides too weakly against divalent Cu and the metal, by about 0.1 eV for each Cu atom in our test against measurement. So it makes Cu₂O unstable against CuO and Cu, though the real one is stable.", "r²SCAN puts Cu's and Ag's filled d levels too high, so such a compound's gap is typically 0.8 to 1.5 eV too narrow, and can close."], "caution": "Some of these results are doubtful; see the notes after them.", "structure": {"cell": {"a": 3.092, "c": 11.411}, "sites": [["Cu", "2d", "1/3", "2/3", 0.2538], ["Sc", "1a", 0, 0, 0], ["Ga", "1b", 0, 0, 0.5], ["O", "2d", "1/3", "2/3", 0.0937], ["O", "2d", "1/3", "2/3", 0.4154]], "relaxed_in": "r²SCAN", "starting_structure": "a calculated one from the Open Quantum Materials Database"}, "values": {"host_band_gap_eV": 2.52, "stable_charges": [2, 1, 0], "further_charges_may_be_stable": true, "transition_levels": [{"charges": "+2/+1", "above_valence_band_eV": 2.29, "below_conduction_band_eV": 0.23, "kind": "shallow donor"}, {"charges": "+1/0", "above_valence_band_eV": 2.46, "below_conduction_band_eV": 0.06, "kind": "shallow donor"}]}, "ground_state": {"method": "r²SCAN", "program": "our DFT code", "energy_above_hull_meV_per_atom": 38, "magnetic_order": "none"}, "notes_on_the_results": {"notes": ["VASP then ran HSE06 on three of the defect's structures and on the perfect cell, with the atoms held. Those are the states that were stable in r²SCAN or might become so, and the hybrid hasn't tested any other charge. The valence-band top is the perfect cell's highest level, moved by r²SCAN's step from its k-point to the true top, and the gap of 2.5 eV is HSE06's by our DFT code.", "As the Fermi level rises through the gap, the defect's charge goes from +2 to +1, then 0. (+2/+1) is shallow: no deeper state of its electron was found, and a hydrogen-like model with a calculated band mass of 0.5 free-electron masses binds it by roughly 0.23 eV. (+1/0) is shallow: no deeper state of its electron was found, and a hydrogen-like model with a calculated band mass of 0.5 free-electron masses binds it by roughly 0.058 eV. No negative state was found to be stable in the gap.", "Counting from the valence-band top, the study from r²SCAN's energies, in the same gap, has (+2/+1) shallow, about 0.23 eV from the conduction-band bottom by a hydrogen-like model; (+1/0) shallow, about 0.058 eV from the conduction-band bottom by a hydrogen-like model.", "At a charge of +2, it has 4 O at 2.10 to 2.43 Å, where Cu had 2 O at 1.84 Å, and lies 1.4 Å off the site, and 2 Cu atoms have moved 0.7 Å away from the defect's site.", "In HSE06 some of the charge is in a band at a charge of +1, so that state is left out.", "The 4f electrons of Er are held in the core, so any band edge, level or trapping that they would bring is left out. No run was made at a negative charge, since the search stops where PBEsol shows no level of the defect's own for more electrons, so such a state isn't ruled out.", "These further numbers aren't settled. A state at a charge of +1 isn't counted, since some of the charge is in a band. If it is counted, then by HSE06's own states, at +2, +1 and 0, (+2/+1) lies 0.20 eV below the conduction-band bottom. The energy of so spread an electron depends on the cell. At its one k-point, the perfect crystal's lowest empty level lies 0.44 eV above the conduction-band bottom, and the electron gains up to 0.12 eV by exchange with itself.", "A shallow level's depth isn't the hybrid's own, since the model takes its mass and permittivity from the study in r²SCAN. HSE06 often makes so wide a gap too narrow, by a few tenths of an eV or, in the widest, by over 2 eV, so levels may lie further from one edge or both than is given, and one just inside the true gap may be missed."]}, "run_times": {"this_property": ["Our DFT code, r²SCAN single point (8 atoms, 144 k-points): 5 s on 4 vCPUs (AMD EPYC).", "Our DFT code, HSE06 single point with band energies (8 atoms, 225 k-points, bands at 3 k-points): 69 s on 16 vCPUs (AMD EPYC).", "Our DFT code, r²SCAN single point with band energies (8 atoms, 225 k-points, bands at 4 k-points): 9 s on 4 vCPUs (AMD EPYC).", "Our DFT code, r²SCAN DFPT Γ-point phonons, permittivity and Born charges with their ground state (8 atoms, 225 k-points, further k-points of its own for the field's response): 17 s on 16 vCPUs (AMD EPYC).", "pydefect, finite-size charge corrections, 8 runs: 2 to 3 s each on 4 vCPUs, summing to 21 s.", "Its runs, timed or not, include those on the perfect crystal, and the semilocal search for the defect's structures."]}}